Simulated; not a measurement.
{"formula": "TlSeO2F", "space_group": "P2_1/m", "property": "refractive index and optical absorption", "method": {"name": "r²SCAN+rVV10 by independent particles, moved to HSE06's gap, without excitons, local fields, phonons or spin–orbit coupling", "program": "dft", "known_error": "In our tests on 54 crystals with direct gaps over 1.2 eV, it missed the refractive index measured below the gap by 3% on average, while Abbe numbers were about a quarter too high, and absorption near the edge was often only half the measured."}, "notes": ["Local fields would lower the index and the absorption most for light polarised perpendicular to its layers. In our tests on four layered semiconductors, that index less the one within the layers was 0.2 to 0.6 too high, so a large birefringence may be half the real one, and a small one many times too small or of the wrong sign. If p, d or f levels of Tl form a band edge, spin–orbit coupling mixes them, which can brighten a weak or forbidden transition, though not one that parity forbids, and can shrink the spread between polarisations.", "The onsets share the error of HSE06's gap. In our tests on 150 semiconductors to which it gave 1 to 4 eV, HSE06 missed the measured gap by 0.3 eV on average, and was up to about 1 eV too narrow in ionic ones.", "In our tests on five halides of Tl or Pb, HSE06's gap with the coupling was 0.4 to 1.0 eV narrower than the measured one.", "Coordinates of k are in the reciprocal axes of the conventional cell.", "The remaining notes are on the crystal's structure and ground state.", "The gap in r²SCAN+rVV10 is typically 20 to 30% too narrow, by our tests."], "values": {"refractive_index_at_long_wavelengths": 1.91, "electronic_permittivity": 3.63, "refractive_index_at_589_nm": 1.96, "refractive_index_at_589_nm_by_polarisation": {"at 9° from c": 1.88, "nearly perpendicular to the bc plane": 1.96, "along b": 2.04}, "birefringence_at_long_wavelengths": 0.145, "birefringence_at_589_nm": 0.161, "abbe_number": 23, "onset_of_direct_absorption_at_1_per_μm_eV": 3.88, "onset_above_band_gap_eV": 0.13, "onset_of_direct_absorption_at_10_per_μm_eV": 4.0, "direct_absorption_at_589_nm_per_μm": 0, "efficiency_of_an_ideal_solar_cell_0.5_μm_thick_by_direct_absorption_percent": 0.1}, "structure": {"cell": {"a": 4.549, "b": 6.083, "c": 7.159, "beta": 108.07}, "sites": [["Tl", "2e", 0.1952, 0.25, 0.334], ["Se", "2e", 0.3826, 0.25, 0.8589], ["O", "4f", 0.302, 0.0331, 0.7141], ["F", "2e", 0.8127, 0.25, 0.9035]], "relaxed_in": "r²SCAN+rVV10", "starting_structure": "a calculated one, made by putting other elements into a structure from the Materials Project or the Crystallography Open Database and relaxing it with the learned potential PET-OMat"}, "ground_state": {"method": "r²SCAN+rVV10", "program": "dft", "energy_above_hull_meV_per_atom": 2, "magnetic_order": "none"}, "notes_on_the_results": {"notes": ["Every transition is moved up by 0.79 eV, which makes the least direct gap 3.88 eV, as in HSE06. The band gap in HSE06 is 3.75 eV, and without phonons nothing is absorbed between the two.", "The transition across r²SCAN+rVV10's least direct gap, at a point near k = (0.5, 0.35, −0.02), is weak: its Kane energy 2|p|²/m is 0.32 eV, as a mean over polarisations. The first transition at that point whose mean Kane energy is 1 eV or more lies 1.37 eV higher.", "Some polarisation reaches 1 per μm at 3.88 eV, and at 3.99 eV all of them do, a spread of 0.11 eV. The first polarisation lies at 8° from a and the last perpendicular to the ab plane, 80° apart.", "Up to 11 eV, the mean ε₂, smoothed by 0.1 eV, has peaks of 1.1 at 4.1 eV, 5.8 at 7.1 eV and 3.4 at 9.8 eV."]}, "run_times": {"this_property": ["HSE06 single point with band energies (10 atoms, 48 k-points, bands at 3 k-points): 13 s on 16 vCPUs (AMD EPYC).", "r²SCAN+rVV10 single point with independent-particle optics (10 atoms, 90 k-points, 45-point k-mesh for the optics, 86 bands, k·p interpolation between the k-points): 54 s on 4 vCPUs (Intel Xeon).", "r²SCAN+rVV10 single point with independent-particle optics (10 atoms, 90 k-points, 1 k-point for the optics, 19 empty bands): 29 s on 4 vCPUs (Intel Xeon).", "Together these used 9.0 vCPU-minutes."]}}